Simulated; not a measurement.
{"material": "I4/mmm MoSi₂(101) on P6₃/mmc PtSn(10-10)", "family": "joints between two conductors", "design": {"substrate": "PtSn", "film": "MoSi2", "fit": 1}, "method": "One abrupt interface between two stoichiometric slabs in vacuum, at 0 K, with the film strained to the substrate. Indices are on the axes of each space group's standard setting. Each crystal was relaxed beforehand in r²SCAN+rVV10 in VASP. The learned potential PET-MAD ranked its faces and endings, and with D3 chose the arrangement, and but for magnetic metals and some other magnets set the film's thinning and inner displacements and each slab's far face, which DFT holds as they are. r²SCAN+rVV10 in our DFT code (PAW, 480 eV, dipole correction) relaxed up to 6 Å on each side of the interface, and the same atoms of each slab alone, for up to three pairs of endings. The values are those of the pair with the highest work of separation less the cost of its two cuts, which is the potential's less what the bare slabs gain in DFT.", "check_against_measurements": {"summary": "The works were compared with published values for 30 pairs. The 6 pairs of solid elements, whose values rest on estimated surface energies, were 0.27 J/m² off (root mean square), but the 24 of a metal on a carbide, nitride or boride, mostly measured as liquid drops and then raised by 28% (the median by which the solid metals' calculated surface energies exceed their liquids' measured surface tensions), were 1.3 J/m² too high on average, and their differences hardly beat predicting none (1.15 against 1.26 J/m²). The work functions of 41 faces, nearly all of elements, were 0.31 eV off, and 0.11 eV too low on average. Works between other compounds, and the distance, are unchecked. About a fifth of the library was added after this comparison: most of its magnets, ordered alloys and semimetals, every crystal of over 24 atoms, and those with Pr, Nd or a noble gas.", "properties": {"work of separation": {"bar": "missed, with an error in a change of 1.18 J/m², against a bar of 0.45 and 1.44 for predicting no change", "least_change_taken_as_resolved": "1.45 J/m²"}, "contact potential": {"bar": "missed, with an error in a change of 0.41 eV, against a bar of 0.30 and 0.82 for predicting no change", "least_change_taken_as_resolved": "0.45 eV"}}}, "warnings": ["Nothing tests how far the two crystals would react in time, or whether this interface could be grown. Other faces, endings or oxygen contents can give very different values."], "substrate": {"formula": "PtSn", "space_group": "P6_3/mmc", "lattice_lengths_A": [4.128, 4.128, 5.466], "face": "(10-10)", "cells_in_the_ending": 1, "outer_planes_before_relaxing": "Sn, Pt₂ at 1.2 Å, Sn at 2.4 Å", "on_the_relaxed_bare_face": "each element's outermost atom lies at a depth of 0.0 Å for Sn and 1.1 Å for Pt", "bare_work_function_eV": 4.52}, "film": {"formula": "MoSi2", "space_group": "I4/mmm", "lattice_lengths_A": [3.198, 3.198, 7.817], "face": "(101)", "cells_in_the_ending": 1, "outer_planes_before_relaxing": "Si, Mo at 1.0 Å, Si at 2.0 Å, Si at 3.0 Å", "on_the_relaxed_bare_face": "each element's outermost atom lies at a depth of 0.0 Å for Si and 0.9 Å for Mo", "note": "The lattice lengths are the unstrained crystal's, and the bare levels the strained film's.", "bare_work_function_eV": 5.15}, "fit": "7 cells of MoSi₂(101) on 4 of PtSn(10-10), with [10-1] along [1-210], in 90.3 Å² and 148 atoms; the film is strained by −2.2% and −2.3% in the plane and +1.1% along its normal", "values": {"work_of_separation_J_per_m2": 2.25, "shortest_distance_across_A": 2.44, "contact_potential_eV": 0.64}, "standard_errors": {}, "definitions": {"work_of_separation_J_per_m2": "The energy to part the interface into two relaxed slabs, with the film still strained.", "shortest_distance_across_A": "The shortest distance between an atom of the substrate and one of the film.", "contact_potential_eV": "The film's work function less the substrate's, on the bare faces that join."}, "search": ["the learned potential PET-MAD, with D3's dispersion, relaxed 32 placings, and has a work of separation of 2.51 J/m² for this one", "PtSn ends, before relaxing and in one cell of its face, in Sn, Pt₂ at 1.2 Å, Sn at 2.4 Å", "MoSi₂ ends, before relaxing and in one cell of its face, in Si, Mo at 1.0 Å, Si at 2.0 Å, Si at 3.0 Å"], "other_endings": [], "bonding": "shortest distance across 2.44 Å (Si–Pt, the film's atom first); contacts within 1.17 times their covalent radii and 0.7 Å of both atoms' shortest: Si–Pt 11.1 per nm² at 2.44–2.67 Å, Si–Sn 8.9 per nm² at 2.68–2.92 Å, Mo–Sn 6.6 per nm² at 2.72–3.03 Å", "structure": {"cell_A": [[-8.256, 0.0, 0.0], [-4.128, -10.933, 0.0], [0.0, 0.0, 38.4]], "symbols": "Sn Pt Pt Sn Sn Pt Pt Sn Sn Pt Pt Sn Sn Pt Pt Sn Sn Pt Pt Sn Sn Pt Pt Sn Sn Pt Pt Sn Sn Pt Pt Sn Sn Pt Pt Sn Sn Pt Pt Sn Sn Pt Pt Sn Sn Pt Pt Sn Sn Pt Pt Sn Sn Pt Pt Sn Sn Pt Pt Sn Sn Pt Pt Sn Si Mo Si Si Mo Si Si Mo Si Si Mo Si Si Mo Si Si Mo Si Si Mo Si Si Mo Si Si Mo Si Si Mo Si Si Mo Si Si Mo Si Si Mo Si Si Mo Si Si Mo Si Si Mo Si Si Mo Si Si Mo Si Si Mo Si Si Mo Si Si Mo Si Si Mo Si Si Mo Si Si Mo Si Si Mo Si Si Mo Si Si Mo Si Si Mo Si", "substrate_atoms": 64, "positions_from_the_learned_potential_A": [[-8.26, -4.1, 6.75], [-6.2, -5.48, 7.81], [-6.2, -2.71, 7.81], [-4.13, -1.37, 8.94], [-6.19, -4.1, 10.14], [-8.26, -5.47, 11.32], [-8.26, -2.73, 11.32], [-6.19, -1.37, 12.5], [-8.26, -4.1, 13.69], [-6.17, -5.48, 14.86], [-6.22, -2.74, 14.89], [-4.14, -1.29, 15.91], [-6.22, -4.18, 17.22], [-8.35, -5.5, 18.16], [-8.23, -2.99, 18.97], [-6.15, -1.46, 19.45], [-4.13, -4.1, 6.75], [-10.32, -5.48, 7.81], [-2.07, -2.71, 7.81], [-8.26, -1.37, 8.94], [-2.06, -4.1, 10.14], [-4.13, -5.47, 11.32], [-4.13, -2.73, 11.32], [-2.06, -1.37, 12.5], [-4.13, -4.1, 13.69], [-2.09, -5.46, 14.89], [-2.04, -2.72, 14.86], [-8.26, -1.37, 16.17], [-2.09, -4.02, 17.22], [-4.11, -5.23, 18.96], [-4.22, -2.71, 18.16], [-2.2, -1.4, 19.28], [-8.26, -9.56, 6.75], [-2.07, -0.01, 7.81], [-6.2, -8.18, 7.81], [-4.13, -6.83, 8.94], [-6.19, -9.56, 10.14], [-4.13, -0.0, 11.32], [-8.26, -8.2, 11.32], [-6.19, -6.83, 12.5], [-8.26, -9.57, 13.69], [-6.16, -10.93, 14.87], [-6.16, -8.21, 14.87], [-4.13, -6.83, 16.17], [-6.13, -9.57, 17.26], [-8.33, -10.88, 18.34], [-8.33, -8.26, 18.35], [-6.34, -6.8, 19.28], [-4.13, -9.56, 6.75], [-6.2, -0.01, 7.81], [-10.32, -8.18, 7.81], [-8.26, -6.83, 8.94], [-10.32, -9.56, 10.14], [-0.0, -0.0, 11.32], [-4.13, -8.2, 11.32], [-10.32, -6.83, 12.5], [-4.13, -9.57, 13.69], [-10.36, -10.93, 14.85], [-10.36, -8.2, 14.85], [-8.26, -6.91, 15.91], [-10.45, -9.57, 17.23], [-8.26, -0.04, 18.6], [-4.13, -8.16, 18.61], [-10.27, -6.74, 19.46], [-5.55, -0.2, 31.65], [-3.19, -0.2, 30.69], [-9.06, -9.57, 29.78], [-6.7, -9.57, 28.78], [-4.33, -0.2, 27.76], [-10.23, -9.57, 26.78], [-7.89, -9.57, 25.8], [-5.54, -0.21, 24.81], [-3.18, -0.21, 23.82], [-9.08, -9.57, 22.84], [-2.6, -1.76, 21.94], [-4.27, -0.05, 20.89], [-5.55, -9.57, 31.65], [-11.44, -9.57, 30.69], [-4.93, -8.01, 29.78], [-10.82, -8.01, 28.78], [-4.33, -9.57, 27.76], [-6.1, -8.01, 26.78], [-3.76, -8.0, 25.79], [-5.53, -9.57, 24.82], [-11.42, -9.57, 23.81], [-4.94, -8.04, 22.83], [-6.71, -0.19, 21.86], [-4.36, -9.57, 20.73], [-9.68, -8.01, 31.65], [-7.32, -8.01, 30.69], [-9.06, -6.45, 29.78], [-6.7, -6.44, 28.78], [-8.46, -8.01, 27.76], [-10.23, -6.45, 26.78], [-7.89, -6.44, 25.79], [-9.67, -8.0, 24.81], [-7.31, -8.0, 23.82], [-9.06, -6.45, 22.77], [-6.68, -9.57, 21.95], [-8.39, -8.17, 20.89], [-5.55, -6.45, 31.65], [-3.19, -6.45, 30.69], [-4.93, -4.89, 29.78], [-2.57, -4.88, 28.78], [-4.33, -6.45, 27.76], [-6.1, -4.88, 26.78], [-3.76, -4.89, 25.78], [-5.53, -6.44, 24.81], [-3.16, -6.44, 23.76], [-4.96, -4.83, 22.79], [-10.84, -8.03, 21.86], [-4.38, -6.46, 21.06], [-9.68, -4.89, 31.65], [-7.32, -4.89, 30.69], [-9.06, -3.32, 29.78], [-6.7, -3.32, 28.78], [-8.46, -4.88, 27.76], [-1.97, -3.32, 26.78], [-7.89, -3.32, 25.78], [-9.66, -4.89, 24.8], [-7.3, -4.87, 23.78], [-9.09, -3.38, 22.79], [-6.72, -6.46, 21.94], [-8.41, -4.82, 20.7], [-5.55, -3.32, 31.65], [-3.19, -3.32, 30.69], [-4.93, -1.76, 29.78], [-2.57, -1.76, 28.78], [-4.33, -3.32, 27.76], [-6.1, -1.76, 26.78], [-3.76, -1.77, 25.79], [-5.53, -3.32, 24.79], [-3.17, -3.34, 23.78], [-4.94, -1.76, 22.76], [-2.58, -4.92, 21.81], [-4.28, -3.4, 20.69], [-1.42, -1.76, 31.65], [-7.32, -1.76, 30.69], [-0.81, -0.2, 29.78], [-6.7, -0.2, 28.78], [-8.46, -1.76, 27.76], [-1.97, -0.2, 26.78], [-7.89, -0.21, 25.79], [-1.4, -1.77, 24.81], [-7.29, -1.77, 23.76], [-0.81, -0.17, 22.83], [-6.7, -3.29, 21.82], [-8.5, -1.76, 21.06]], "relaxed_positions_A": [[-8.26, -4.1, 6.75], [-6.2, -5.48, 7.81], [-6.2, -2.71, 7.81], [-4.13, -1.37, 8.94], [-6.19, -4.1, 10.14], [-8.26, -5.47, 11.32], [-8.26, -2.73, 11.32], [-6.19, -1.37, 12.5], [-8.26, -4.1, 13.69], [-6.17, -5.48, 14.86], [-6.21, -2.73, 14.88], [-4.14, -1.29, 15.92], [-6.21, -4.17, 17.21], [-8.33, -5.47, 18.17], [-8.24, -2.92, 18.91], [-6.13, -1.49, 19.48], [-4.13, -4.1, 6.75], [-10.32, -5.48, 7.81], [-2.07, -2.71, 7.81], [-8.26, -1.37, 8.94], [-2.06, -4.1, 10.14], [-4.13, -5.47, 11.32], [-4.13, -2.73, 11.32], [-2.06, -1.37, 12.5], [-4.13, -4.1, 13.69], [-2.08, -5.47, 14.88], [-2.04, -2.72, 14.85], [-8.25, -1.4, 16.19], [-2.09, -4.04, 17.21], [-4.11, -5.26, 18.94], [-4.2, -2.72, 18.16], [-2.21, -1.4, 19.3], [-8.26, -9.56, 6.75], [-2.07, -0.01, 7.81], [-6.2, -8.18, 7.81], [-4.13, -6.83, 8.94], [-6.19, -9.56, 10.14], [-4.13, -0.0, 11.32], [-8.26, -8.2, 11.32], [-6.19, -6.83, 12.5], [-8.26, -9.57, 13.69], [-6.15, -10.93, 14.89], [-6.15, -8.21, 14.88], [-4.12, -6.82, 16.19], [-6.14, -9.57, 17.28], [-8.32, -10.88, 18.38], [-8.33, -8.25, 18.38], [-6.34, -6.8, 19.3], [-4.13, -9.56, 6.75], [-6.2, -0.01, 7.81], [-10.32, -8.18, 7.81], [-8.26, -6.83, 8.94], [-10.32, -9.56, 10.14], [-0.0, -0.0, 11.32], [-4.13, -8.2, 11.32], [-10.32, -6.83, 12.5], [-4.13, -9.57, 13.69], [-10.37, -10.92, 14.87], [-10.36, -8.21, 14.86], [-8.27, -6.91, 15.93], [-10.45, -9.57, 17.26], [-8.25, -0.03, 18.67], [-4.12, -8.17, 18.68], [-10.26, -6.71, 19.48], [-5.57, -0.2, 31.71], [-3.21, -0.2, 30.75], [-9.08, -9.57, 29.84], [-6.72, -9.57, 28.84], [-4.35, -0.2, 27.82], [-10.25, -9.57, 26.84], [-7.9, -9.57, 25.85], [-5.54, -0.2, 24.85], [-3.18, -0.2, 23.85], [-9.08, -9.57, 22.86], [-2.59, -1.77, 21.97], [-4.23, -0.08, 20.94], [-5.57, -9.57, 31.71], [-11.46, -9.57, 30.75], [-4.95, -8.01, 29.84], [-10.84, -8.01, 28.84], [-4.35, -9.57, 27.82], [-6.12, -8.01, 26.84], [-3.77, -8.0, 25.84], [-5.53, -9.57, 24.86], [-11.43, -9.57, 23.85], [-4.94, -8.03, 22.85], [-6.7, -0.17, 21.88], [-4.34, -9.57, 20.78], [-9.7, -8.01, 31.71], [-7.34, -8.01, 30.75], [-9.08, -6.45, 29.84], [-6.72, -6.45, 28.84], [-8.48, -8.01, 27.82], [-10.25, -6.45, 26.84], [-7.9, -6.44, 25.84], [-9.67, -8.01, 24.85], [-7.31, -8.01, 23.85], [-9.06, -6.45, 22.81], [-6.67, -9.57, 21.96], [-8.36, -8.14, 20.93], [-5.57, -6.45, 31.71], [-3.21, -6.45, 30.75], [-4.95, -4.89, 29.84], [-2.59, -4.88, 28.84], [-4.35, -6.45, 27.82], [-6.12, -4.89, 26.84], [-3.77, -4.89, 25.84], [-5.53, -6.44, 24.85], [-3.17, -6.44, 23.8], [-4.96, -4.84, 22.82], [-10.83, -8.03, 21.88], [-4.35, -6.46, 21.06], [-9.7, -4.89, 31.71], [-7.34, -4.89, 30.75], [-9.08, -3.32, 29.84], [-6.72, -3.32, 28.84], [-8.48, -4.89, 27.82], [-1.99, -3.32, 26.84], [-7.89, -3.32, 25.84], [-9.66, -4.88, 24.85], [-7.3, -4.86, 23.83], [-9.08, -3.37, 22.81], [-6.72, -6.44, 21.97], [-8.37, -4.81, 20.74], [-5.57, -3.32, 31.71], [-3.21, -3.33, 30.75], [-4.95, -1.76, 29.84], [-2.59, -1.76, 28.84], [-4.35, -3.32, 27.82], [-6.12, -1.76, 26.84], [-3.77, -1.77, 25.84], [-5.54, -3.33, 24.85], [-3.17, -3.35, 23.83], [-4.93, -1.76, 22.81], [-2.56, -4.93, 21.85], [-4.26, -3.4, 20.74], [-1.44, -1.76, 31.71], [-7.34, -1.76, 30.75], [-0.83, -0.2, 29.84], [-6.72, -0.2, 28.84], [-8.48, -1.76, 27.82], [-1.99, -0.2, 26.84], [-7.9, -0.21, 25.84], [-1.4, -1.76, 24.85], [-7.29, -1.77, 23.81], [-0.81, -0.18, 22.85], [-6.69, -3.28, 21.85], [-8.48, -1.76, 21.06]], "largest_force_eV_per_A": 0.065}, "run_times": ["structure search with the learned potential PET-MAD and D3 (148 atoms): 248 s on 16 vCPUs (AMD EPYC).", "r²SCAN+rVV10 relaxation of a slab in our DFT code, 3 runs (64 to 148 atoms): 84 to 447 s each on 16 vCPUs (AMD EPYC, Intel Xeon).", "r²SCAN+rVV10 single point of a slab in our DFT code, 3 runs (64 to 148 atoms): 49 to 590 s each on 16 vCPUs (AMD EPYC, Intel Xeon)."]}